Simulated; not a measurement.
{"formula": "NaBaNpCl6", "space_group": "P-31c", "property": "relaxed structure and formation energy", "method": {"name": "r²SCAN+U (U = 1 eV on Np)", "program": "dft", "known_error": "On 18 oxides and halides of Np and Pu in our tests, each left out of the fit of its elements' energies, it missed measured formation enthalpies by 0.04 eV per atom on average, but, partly against estimated enthalpies, it put some halides 0.05 to 0.27 too low."}, "notes": ["A learned potential took the relaxation's first steps, and DFT finished it. No distortion of lower symmetry was looked for, except any that an order of spins or orbitals brings, so the crystal may be unstable against one.", "The values with spin–orbit coupling rest on a further run, with no atom moved and the spins started along c. All the others leave it out.", "The hull is built from a list of measured and predicted phases of these elements, in the same method. Most of those were relaxed by a learned potential and then loosely by DFT, which in a few left the potential's cell as it was.", "The energies of the metals with a U, and of O₂, F₂ and Cl₂, each have a shift that is fitted to measured formation enthalpies.", "In our tests on halides, partly against estimated enthalpies, the method favoured trivalent Np too much, by up to 0.25 eV per atom, which bears on the energy above the hull.", "The formation energy is relative to bcc Na, bcc Ba, Np's fitted energy and Cl₂'s fitted energy.", "Our list of phases has no other structure of this formula, so none was compared.", "The moments on neptunium are the spins alone, without the orbital moment, which opposes the spin and is usually as large or larger. The real moments on neptunium, and their order, may be quite different, or they may vanish.", "Neptunium has no stable isotope, so this crystal is radioactive.", "The formation energy isn't corrected for spin–orbit coupling.", "In our tests on NpO₂ and PuO₂, the gap in r²SCAN+U was 0.9 to 1.4 eV too narrow (against the measured gaps in McCleskey et al., J. Appl. Phys. 113, 013515, 2013).", "With spin–orbit coupling a gap in r²SCAN+U is usually too narrow, so it needn't be nearer the real one than the gap without.", "r²SCAN+U can choose the wrong magnetic order, or give one to a crystal that really has none."], "caution": "Some of these results are doubtful; see the notes after them.", "structure": {"cell": {"a": 7.192, "c": 13.089}, "sites": [["Na", "2c", "1/3", "2/3", 0.25], ["Ba", "2b", 0, 0, 0], ["Np", "2d", "2/3", "1/3", 0.25], ["Cl", "12i", 0.0029, 0.3549, 0.6344]], "relaxed_in": "r²SCAN+U (U = 1 eV on Np)", "before_relaxation": {"source": "a calculated one from the Alexandria database", "space_group": "P-31c", "cell": {"a": 7.216, "c": 13.316}, "sites": [["Na", "2c", "1/3", "2/3", 0.25], ["Ba", "2b", 0, 0, 0], ["Np", "2d", "2/3", "1/3", 0.25], ["Cl", "12i", 0.0104, 0.359, 0.635]]}}, "values": {"formation_energy_eV_per_atom": -2.466, "energy_above_hull_meV_per_atom": 69, "band_gap_eV": 2.89, "gap_is_direct": false, "least_direct_gap_eV": 2.9, "density_g_per_cm3": 3.46, "volume_Å3_per_atom": 32.58, "magnetic_order": "ferromagnetic", "kind_of_order_is_decided_in_this_method": false, "net_moment_μB_per_formula_unit": 4.0, "band_gap_with_spin_orbit_eV": 2.73, "dimensions_of_bonding": 3, "is_polar": false, "nearest_neighbours_Å": {"Np–Cl": 2.76, "Na–Cl": 2.79, "Ba–Cl": 3.09}, "neighbours": {"Na": "6 Cl at 2.79 Å [NaCl₆ octahedron, angles 83 to 93°]", "Ba": "6 Cl at 3.09 Å [BaCl₆ octahedron]", "Np": "6 Cl at 2.76 Å [NpCl₆ octahedron, angles 84 to 93°]", "Cl": "1 Np at 2.76 Å, 1 Na at 2.79 Å and 1 Ba at 3.09 Å"}, "lowest_mixture_of_other_formulas": [{"formula": "NpCl3", "space_group": "P6_3/m", "share_of_atoms": 0.444, "formation_energy_eV_per_atom": -2.461, "structure_is_from": "the Materials Project"}, {"formula": "BaCl2", "space_group": "Fm-3m", "share_of_atoms": 0.333, "formation_energy_eV_per_atom": -2.935, "structure_is_from": "the Materials Project"}, {"formula": "NaCl", "space_group": "Fm-3m", "share_of_atoms": 0.222, "formation_energy_eV_per_atom": -2.086, "structure_is_from": "the Materials Project"}], "energy_above_that_mixture_meV_per_atom": 69}, "notes_on_the_results": {"notes": ["Through its 6 Cl, Na shares edges with 3 Np, and corners with 6 Ba. Through its 6 Cl, Ba shares corners with 6 Na and 6 Np. Through its 6 Cl, Np shares edges with 3 Na, and corners with 6 Ba.", "The BaCl₂ in the mixture lies 4 meV per atom below its usual form, which is in space group Pnma (COD 1528836).", "The magnetic order is undecided, since the lowest states are too close to rank with confidence. The spins lie 7.2 Å or more apart and hardly couple, so they would be paramagnetic at all but the lowest temperatures.", "Occupations of the f shells' natural orbitals, out of 1 for each spin, with U = 1 eV on Np: Np, majority 1.00 × 4, 0.04, 0.02 × 2 and minority 0.04, 0.03 × 2, 0.01 × 3, 0.00. These 5f orbitals are found without spin–orbit coupling, which would mix them, so the real states are combinations of them.", "The electrons with a U may settle in several states, and this is the lowest that a search found in this cell.", "The band gap is indirect, from Γ to M. Both edges of the gap belong to the majority spin. The least direct gap within one spin lies at M."]}, "run_times": {"relaxation_and_ground_state": ["The learned potential PET-OMat, first guess at the structure, which DFT may not use (18 atoms): 8 s on 4 vCPUs (Intel Xeon).", "r²SCAN+U single point, 6 runs (18 atoms, spin-polarised): from 39 s (12 k-points, light settings) to 3.7 min (32 k-points) on 4 vCPUs (Intel Xeon), summing to 9.6 min.", "r²SCAN+U single point, 6 runs (spin-polarised): from 19 s to 54 s (both of those: 36 atoms, 16 k-points, light settings) on 16 vCPUs, summing to 3.9 min.", "r²SCAN+U search for the lowest filling of the orbitals, 2 runs (18 atoms, 2×2×2 k-mesh, spin-polarised, light settings): 49 to 80 s each on 4 vCPUs (Intel Xeon).", "r²SCAN+U relaxation (18 atoms, 32 k-points, spin-polarised, 6 steps): 56 s on 16 vCPUs (AMD EPYC).", "r²SCAN+U single point with band energies, 3 runs (18 atoms, spin-polarised): from 26 s (12 k-points, bands at 15 k-points) to 68 s (75 k-points, bands at 26 k-points) on 16 vCPUs, summing to 2.4 min.", "r²SCAN+U+SOC single point with band energies, 2 runs (18 atoms, 12 k-points): 3.4 min (bands at 15 k-points) and 9.6 min (with a search for the band edges over many further k-points) on 16 vCPUs (Intel Xeon).", "Together these used 6.2 vCPU-hours."]}}